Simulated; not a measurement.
{"formula": "TlDy2CuS4", "space_group": "Cmcm", "property": "effective masses", "method": {"name": "r²SCAN without spin–orbit coupling or phonons, as the bare bands' conductivity masses, averaged over each edge's carriers at 300 K", "program": "Our DFT code and BoltzTraP2 26.3.1", "known_error": "We have no test with 4f electrons in the core, and in our tests against HSE06 with spin–orbit coupling, r²SCAN's mean masses were 8% off for the electrons of 12 semiconductors and 13% off for the holes of nine, which were mostly too light."}, "notes": ["A carrier's mass is the harmonic mean over directions.", "The distance to the next band is the least at one k-point, among the states within 0.1 eV of the edge.", "Spin–orbit coupling on its heavy atoms can change the masses markedly.", "Real 4f levels, which are left out, can lie within the gap, and then take the place of a band edge.", "Coordinates of k are in the reciprocal axes of the conventional cell.", "The remaining notes are on the crystal's structure and ground state.", "Dy is calculated as trivalent, with its 4f electrons held in the core, so their moment and levels are left out. Its PAW file is pslibrary's, regenerated with an added f projector that was set by agreement with VASP.", "r²SCAN puts Cu's and Ag's filled d levels too high, so such a compound's gap is typically 0.6 to 1.1 eV too narrow, and can close.", "The ground state's values with spin–orbit coupling are our DFT code's without it, plus the changes that VASP finds in r²SCAN, since our DFT code can't add it with our PAW files that hold 4f electrons in the core."], "structure": {"cell": {"a": 3.944, "b": 13.538, "c": 13.713}, "sites": [["Tl", "4c", 0, 0.1069, 0.25], ["Dy", "8f", 0, 0.3659, 0.0625], ["Cu", "4c", 0, 0.8337, 0.25], ["S", "4a", 0, 0, 0], ["S", "4c", 0, 0.4274, 0.25], ["S", "8f", 0, 0.262, 0.61]], "relaxed_in": "r²SCAN", "starting_structure": "a calculated one from the Alexandria database"}, "values": {"electron_mass_mₑ": 0.64, "electron_masses_by_direction_mₑ": {"along a": 0.29, "along b": 0.9, "along c": 6.5}, "electron_density_of_states_mass_mₑ": 1.0, "effective_density_of_conduction_states_at_300_K_per_cm3": 2.6e+19, "conduction_bottom_at": "zone-boundary point k = (0, 1, 0)", "distance_to_the_next_conduction_band_eV": 0.0, "hole_mass_mₑ": 0.96, "hole_masses_by_direction_mₑ": {"along a": 0.66, "along b": 0.8, "along c": 2.8}, "hole_density_of_states_mass_mₑ": 1.1, "effective_density_of_valence_states_at_300_K_per_cm3": 2.9e+19, "valence_top_at": "Γ", "distance_to_the_next_valence_band_eV": 0.0}, "ground_state": {"method": "r²SCAN", "program": "our DFT code", "energy_above_hull_meV_per_atom": 0, "magnetic_order_without_4f_moments": "none"}, "run_times": {"this_property": ["Our DFT code, r²SCAN single point with band energies, 5 runs (16 atoms, 24 k-points): from 13 s (bands at 48 k-points) to 50 s (bands at 320 k-points) on 16 vCPUs (Intel Xeon), summing to 2.3 min.", "Our DFT code, r²SCAN single point with band energies (16 atoms, 24 k-points, bands at 35 k-points): 33 s on 4 vCPUs (Intel Xeon).", "BoltzTraP2, band interpolation and Boltzmann transport (16 atoms, 6 bands, 409 irreducible k-points): 26 s on 4 vCPUs (Intel Xeon).", "Together these used 41 vCPU-minutes."]}}